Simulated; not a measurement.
{"property": "formation energy and charge levels of a defect in a 2D semiconductor or insulator", "host": "monolayer phosphorene (black phosphorus)", "formula": "P", "defect": "F on a site of P beside a vacancy on a site of P in the same plane of atoms", "symbol": "F_P–v_P", "series": ["Atoms on a site of P, beside a vacancy on a site of P in the same plane of atoms, in monolayer phosphorene, with what is put in changing", "Monolayers with F on the site of an atom beside a vacancy on the site of an atom in the same plane of atoms, with the host changing"], "method": "Plane-wave PAW DFT in our DFT code, on a free-standing monolayer that repeats only in its plane, with no symmetry and no vibrations. r²SCAN+rVV10 made 79 rough relaxations in a cell of 48 sites at one k-point, from different sites, remade bonds, random moves and net spins, and from the lowest neutral shapes among 120 relaxations in a learned potential. The search had no starts from the learned potential PET-MAD. In 3,051 other cases its starts gave a neutral form over 0.1 eV (4% of a typical gap) below the other first starts' in 1.0%, and such a form of another defect in 2.4%. That test covered only neutral states. r²SCAN+rVV10 relaxed the lowest few at each charge in the main cell of 144 sites at Γ, and HSE06, which has no dispersion here, relaxed the lowest few of those, and each charge's shape at the next. r²SCAN+rVV10 also tried HSE06's lowest. rev-vdW-DF2 relaxed only r²SCAN+rVV10's lowest, or failing that HSE06's. Each of these three functionals has its own lattice, which is held. Forces were brought under 0.025 eV/Å. The charges from −2 to +2 were tried. The screened hybrid is a single point on HSE06's structure. It is r²SCAN with a share of exact exchange that follows the sheet's calculated screening, from 7% at short range to 100% at long range. Spin–orbit coupling is only in the values that name it, which are single points with any moment along the normal. Each listed charge's lowest state in the main cell was tested by our DFT code's search for lower electronic states. A charged cell is corrected to a lone defect by our own form of the dielectric-slab correction (after Komsa and others, Phys. Rev. X 4, 031044), with r²SCAN+rVV10's static polarisabilities and the far atoms' potentials.", "lab_check_and_known_error": "This kind missed its lab check for levels, sites and ionisation energies, and passed it for the type of doping. The levels were measured by tunnelling in Mo and W dichalcogenides on substrates, while these sheets are free, and are themselves uncertain by 0.1 to 0.35 eV. With spin–orbit shifts added, HSE06's one-electron levels missed 21 measured depths by 0.30 eV on average (14% of the gap, against a mark of 10%), mostly by being shallower, and ordered 87% of clearly different pairs rightly. Its charge transition levels missed 12 by 0.29 eV (15%), the screened hybrid's by 0.27 (14%), and both ordered only 55% rightly. HSE06 had the measured type of doping in 24 of 26 cases, and the site, shape or spin in 10 of 14, some of them measured on thicker crystals, and two hosts' ionisation energies missed by 3% on average. Before doubtful measurements were set aside those were 25 of 29, 10 of 15 and, for three hosts, 6%. No formation energy was checked against a measurement. In r²SCAN+rVV10, and mostly in Mo and W dichalcogenides, a cell about twice as large moved formation energies and levels by 0.02 eV on average (under 1% of the mean energy or gap), though a shallow carrier's can move by 0.2. In that functional VASP repeated 49 formation energies to 0.02 eV on average (0.7% of their mean size), and 99 levels to under 0.01 eV (0.3% of the gap). In 59 cases from across this kind, a search with three times the starts found an HSE06 state that was over 0.1 eV lower (4% of a typical gap) at 10 of 195 charges, by up to 0.85 eV, though at none in a Mo or W dichalcogenide.", "definitions": "A defect counts as named while its guests stay near their sites and no other atom leaves its own by most of a bond. Other defects of the same atoms, such as swaps, weren't searched in full. Charge transition levels are thermodynamic, between the lowest shapes and spins found at each charge, and include the weakly screened energy of charging a sheet in vacuum. Of the band gaps, only the screened hybrid's and G₀W₀'s have that energy too, so a level just beyond another method's edge (a negative depth) can be inside a free sheet's gap. The screened hybrid's depths can be a few tenths of an eV too large, as its gap is mostly wider than G₀W₀'s and lacks spin–orbit coupling. A substrate or a dielectric would narrow the gap, and make donors and acceptors shallower. A carrier spreads over the cell if its mean weight on the outer half of the atoms is over 60% of that on all. A charge that is only such a carrier isn't counted, and a method that doesn't hold a charge has no value for its levels. A defect that is positive at mid-gap acts as a donor, and one that is negative as an acceptor, while a neutral one may still be a deep trap. There two charges are given where a level lies within 0.1 eV, and a neutral defect's spread carrier counts as given up. The screening length is 2π times the in-plane polarisability. One-electron levels are Kohn–Sham eigenvalues above that method's valence band, aligned by the far atoms with no charge correction. They're among the ten bands on either side of the last filled one, less those that spread over the cell. Without spin or spin–orbit coupling each holds two electrons. HSE06's solid reservoirs have r²SCAN+rVV10's cells, which are scaled to its own minimum unless they hold layers, chains or molecules. In a limit that is rich in one of the host's elements, the monolayer sets the other's, and no further compound is considered. A method in which the monolayer is unstable against its elements has no such limits. Heights count from the bent sheet, and nearest atoms are in Å from the defect's middle, with z along the normal. Moments are Hirshfeld's. A small v is a vacancy.", "notes": ["F_P–v_P(+1) is counted, in r²SCAN+rVV10 and the runs that start from it, with another shape. There: One F lies 0.34 Å outwards and 0.64 Å sideways from a site of P, with 1 P at 1.62 Å. From it, that site's other neighbours are 1 P at 3.33 Å. A site of P is empty, and around it P–P is 2.37 Å, against 3.51 Å in the perfect sheet. The two sites are 2.20 Å apart, in one plane of atoms. Of the host's atoms, these have drawn together: P–P from 3.51 to 2.37 Å. The sheet bends by 0.3 Å across the cell.", "At the charge +2, r²SCAN+rVV10 didn't hold a further hole at the defect.", "In r²SCAN+rVV10 the level to the charge -2 lies well inside the conduction band, and isn't listed.", "In the screened hybrid the charge +1 is stable over less than 0.15 eV, which is within the method's error."], "host_values": {"lattice_constants_Å": {"HSE06": [3.284, 4.583], "r²SCAN+rVV10": [3.288, 4.587], "rev-vdW-DF2": [3.309, 4.541]}, "bonds_in_HSE06_Å": {"P–P": [2.2, 2.23]}, "band_gap_eV": {"HSE06": 1.6, "screened hybrid": 2.15, "r²SCAN+rVV10": 1.03, "rev-vdW-DF2": 0.78, "r²SCAN+rVV10 with spin–orbit coupling": 1.03, "G₀W₀ from r²SCAN, on HSE06's structure": 2.18}, "valence_band_from_the_vacuum_eV": {"HSE06": -5.46, "screened hybrid": -5.76, "r²SCAN+rVV10": -5.2, "rev-vdW-DF2": -5.16, "r²SCAN+rVV10 with spin–orbit coupling": -5.2}, "static_screening_length_in_r²SCAN+rVV10_Å": 32.4}, "formation_energy_when_neutral_eV": {"from F₂ gas and black P": {"HSE06": -1.12, "r²SCAN+rVV10": -1.37, "rev-vdW-DF2": -1.42}, "with P from the monolayer itself": {"HSE06": -1.1, "r²SCAN+rVV10": -1.19, "rev-vdW-DF2": -1.21}}, "energy_to_part_it_into_its_two_neutral_defects_eV": {"HSE06": 1.4, "r²SCAN+rVV10": 1.44, "rev-vdW-DF2": 1.25}, "charge_with_the_Fermi_level_at_mid_gap": {"HSE06": "0", "screened hybrid": "0", "r²SCAN+rVV10": "0", "rev-vdW-DF2": "0"}, "charges_stable_within_the_gap": {"HSE06": [0, -1], "screened hybrid": [1, 0, -1]}, "charge_transition_levels": [{"transition": "(+1/0)", "caution": "Some of these results are doubtful; see the notes after them.", "from_the_vacuum_eV": {"HSE06": -5.62, "screened hybrid": -5.7, "r²SCAN+rVV10": -5.53, "rev-vdW-DF2": -5.42, "r²SCAN+rVV10 with spin–orbit coupling": -5.53}, "above_the_valence_band_eV": {"HSE06": -0.16, "screened hybrid": 0.06, "r²SCAN+rVV10": -0.33, "rev-vdW-DF2": -0.26, "r²SCAN+rVV10 with spin–orbit coupling": -0.33}, "below_the_conduction_band_eV": {"HSE06": 1.75, "screened hybrid": 2.09, "r²SCAN+rVV10": 1.36, "rev-vdW-DF2": 1.05, "r²SCAN+rVV10 with spin–orbit coupling": 1.36}, "notes_on_the_results": {"caution": ["At the charge +1, r²SCAN+rVV10 has another shape or spin than HSE06, and rev-vdW-DF2 starts from that."]}}, {"transition": "(0/-1)", "from_the_vacuum_eV": {"HSE06": -4.2, "screened hybrid": -4.22, "r²SCAN+rVV10": -4.24, "rev-vdW-DF2": -4.36, "r²SCAN+rVV10 with spin–orbit coupling": -4.24}, "above_the_valence_band_eV": {"HSE06": 1.26, "screened hybrid": 1.54, "r²SCAN+rVV10": 0.96, "rev-vdW-DF2": 0.8, "r²SCAN+rVV10 with spin–orbit coupling": 0.96}, "below_the_conduction_band_eV": {"HSE06": 0.34, "screened hybrid": 0.61, "r²SCAN+rVV10": 0.07, "rev-vdW-DF2": -0.01, "r²SCAN+rVV10 with spin–orbit coupling": 0.07}}], "agreement_of_the_methods": "HSE06, r²SCAN+rVV10 and rev-vdW-DF2 agree on the sign of the formation energy from the elements, and span 0.30 eV, or 21% of the largest. HSE06, screened hybrid, r²SCAN+rVV10 and rev-vdW-DF2 agree on its charge at mid-gap. From the vacuum, the 4 functionals' (+1/0) levels span 0.28 eV, or 18% of HSE06's gap. From the vacuum, the 4 functionals' (0/-1) levels span 0.16 eV, or 10% of HSE06's gap.", "states": [{"charge": 1, "method": "HSE06", "net_spin_μB": 0, "structure": "One P lies 0.72 Å inwards and 0.91 Å sideways from a site of P, with 1 F at 1.57 Å and 3 P at 2.20 (×2) and 2.36 Å. One P lies 0.44 Å inwards and 0.88 Å sideways from a site of P, with 3 P at 2.25 (×2) and 2.34 Å. One F lies 0.59 Å outwards and 1.09 Å sideways from a site of P, with 1 P at 1.57 Å. From it, that site's other neighbours are 1 P at 3.36 Å. A site of P is empty. The sheet bends by 0.4 Å across the cell.", "Bader_charges_e": ["P +0.76", "P +0.01", "F -0.82"], "one_electron_levels_in_the_gap_eV": {"HSE06": ["1.10: empty, 98% on P", "1.40: empty, 97% on P"], "r²SCAN+rVV10 with spin–orbit coupling": ["0.14 (×2): empty"]}, "charge_correction_eV": 0.59, "nearest_atoms": ["P 1.52 0.27 -0.02", "P -2.72 0.10 0.27", "F 0.76 -0.04 1.31", "P 3.46 1.16 0.53", "P 1.61 -1.41 -1.44", "P -4.73 -0.86 0.49", "P -2.97 1.55 -1.43", "P -1.85 -1.35 -1.35", "P 0.45 1.75 -1.52", "P 3.58 1.96 -1.56", "P -6.28 0.74 0.63", "P 4.98 -0.48 0.63", "P -0.13 -2.70 -1.08", "P -4.65 3.81 0.86", "P -1.36 3.84 0.90", "P 0.01 -3.58 0.97", "P 3.31 -3.57 0.88", "P -4.93 -1.65 -1.57", "P -1.31 2.99 -1.16"], "next_states_found": [{"higher_by_eV": {"HSE06": 0.09}, "net_spin_μB": 0, "structure": "One F lies 0.42 Å outwards and 0.66 Å sideways from a site of P, with 1 P at 1.61 Å. From it, that site's other neighbours are 1 P at 3.46 Å. A site of P is empty, and around it P–P is 2.33 Å, against 3.50 Å in the perfect sheet. The two sites are 2.20 Å apart, in one plane of atoms. Of the host's atoms, these have drawn together: P–P from 3.50 to 2.33 Å. The sheet bends by 0.3 Å across the cell."}]}, {"charge": 0, "method": "HSE06", "net_spin_μB": 1, "structure": "One P lies 0.50 Å inwards and 0.73 Å sideways from a site of P, with 3 P at 2.23, 2.27 and 2.33 Å. One F lies 0.52 Å outwards and 0.75 Å sideways from a site of P, with 1 P at 1.61 Å. From it, that site's other neighbours are 1 P at 3.41 Å. A site of P is empty. The sheet bends by 0.3 Å across the cell.", "largest_moments_μB": ["P 0.49", "P 0.10", "P 0.10", "P 0.05", "P 0.05"], "Bader_charges_e": ["P +0.02", "F -0.84"], "one_electron_levels_in_the_gap_eV": {"HSE06": ["1.06: down, empty, 98% on P"], "r²SCAN+rVV10 with spin–orbit coupling": ["0.59: empty"]}, "nearest_atoms": ["P 1.52 -0.28 0.32", "F -1.84 -0.32 1.53", "P -3.14 0.60 1.34", "P 3.48 0.75 0.57", "P 1.85 -1.70 -1.42", "P 0.59 1.24 -1.18", "P -1.39 -1.88 -1.47", "P -4.69 -0.95 1.06", "P -2.86 1.18 -0.80", "P -1.15 2.57 -0.86", "P 5.08 -0.78 0.75", "P 3.69 1.59 -1.47", "P 3.54 -3.85 0.94", "P -1.21 3.64 1.10", "P 0.28 -3.87 0.92"]}, {"charge": -1, "method": "HSE06", "net_spin_μB": 0, "structure": "One F lies 0.74 Å outwards and 0.88 Å sideways from a site of P, with 1 P at 1.60 Å. From it, that site's other neighbours are 1 P at 3.36 Å. A site of P is empty, and around it P–P is 2.32 Å, against 3.50 Å in the perfect sheet. The two sites are 2.20 Å apart, in one plane of atoms. Of the host's atoms, these have drawn together: P–P from 3.50 to 2.32 Å. The sheet bends by 0.3 Å across the cell.", "Bader_charges_e": ["F -0.84"], "one_electron_levels_in_the_gap_eV": {"HSE06": ["0.75: filled, 98% on P"], "r²SCAN+rVV10 with spin–orbit coupling": ["0.61 (×2): filled"]}, "charge_correction_eV": 0.62, "nearest_atoms": ["F -0.94 -0.05 1.88", "P -2.25 0.79 1.53", "P 2.45 -0.17 0.41", "P 1.54 1.40 -1.04", "P -0.37 -1.50 -1.10", "P -3.73 -0.81 1.17", "P -1.90 1.31 -0.62", "P -0.20 2.72 -0.70", "P 4.42 0.86 0.70", "P -0.25 3.79 1.26", "P 1.28 -3.70 0.84"], "next_states_found": [{"higher_by_eV": {"HSE06": 0.27}, "net_spin_μB": 0, "structure": "One F lies 1.09 Å inwards and 0.31 Å sideways from a site of P, with 1 P at 1.61 Å. From it, that site's other neighbours are 1 P at 3.00 Å. A site of P is empty, and around it P–P is 2.35 Å, against 3.50 Å in the perfect sheet. The two sites are 2.20 Å apart, in one plane of atoms. Of the host's atoms, these have drawn together: P–P from 3.50 to 2.35 Å. The sheet bends by 0.4 Å across the cell."}]}], "lowest_neutral_shapes_of_the_search": [{"method": "r²SCAN+rVV10, roughly, in the small cell", "above_the_lowest_eV": 0.0, "net_spin_μB": 1, "structure": "One F lies 0.50 Å outwards and 0.77 Å sideways from a site of P, with 1 P at 1.61 Å. From it, that site's other neighbours are 1 P at 3.38 Å. A site of P is empty, and around it P–P is 2.35 Å, against 3.51 Å in the perfect sheet. The two sites are 2.20 Å apart, in one plane of atoms. Of the host's atoms, these have drawn together: P–P from 3.51 to 2.35 Å. The sheet bends by 0.2 Å across the cell."}, {"method": "r²SCAN+rVV10, roughly, in the small cell", "above_the_lowest_eV": 0.22, "net_spin_μB": 1, "structure": "One F lies 0.81 Å inwards and 0.36 Å sideways from a site of P, with 1 P at 1.64 Å. From it, that site's other neighbours are 1 P at 2.94 Å. A site of P is empty, and around it P–P is 2.36 Å, against 3.51 Å in the perfect sheet. The two sites are 2.20 Å apart, in one plane of atoms. Of the host's atoms, these have drawn together: P–P from 3.51 to 2.36 Å. The sheet bends by 0.2 Å across the cell."}], "run_times": ["r²SCAN+rVV10 single point in our DFT code (48 atoms): 12 s on 4 vCPUs (AMD EPYC).", "r²SCAN+rVV10 rough relaxations of the search, up to eight in turn, in our DFT code, 15 runs (47 atoms): 78 to 1,364 s each on 4 vCPUs (AMD EPYC 9755).", "relaxations with a learned potential, and not DFT (47 atoms): 7 s on one shared H100.", "r²SCAN+rVV10 single point in our DFT code, 5 runs (143 to 144 atoms): 41 to 235 s each on 16 vCPUs (AMD EPYC, AMD EPYC 9755).", "r²SCAN+rVV10 relaxation in our DFT code, 13 runs (143 atoms): 213 to 968 s each on 16 vCPUs (AMD EPYC 9755, Intel Xeon 6975P-C).", "HSE06 single point in our DFT code (144 atoms): 12 s on one H200.", "HSE06 relaxation in our DFT code, 6 runs (143 atoms): 19 to 54 s each on one H100.", "HSE06 search for a lower electronic state in our DFT code, 4 runs (143 atoms): 42 to 72 s each on one H100.", "r²SCAN+rVV10 search for a lower electronic state in our DFT code, 3 runs (143 atoms): 322 to 933 s each on 16 vCPUs (AMD EPYC 9755).", "screened hybrid single point in our DFT code (144 atoms): 36 s on one H200.", "screened hybrid single point with a search for a lower electronic state in our DFT code, 3 runs (143 atoms): 47 to 113 s each on one H100.", "rev-vdW-DF2 single point in our DFT code (144 atoms): 42 s on 16 vCPUs (AMD EPYC).", "rev-vdW-DF2 relaxation with a search for a lower electronic state in our DFT code, 3 runs (143 atoms): 246 to 815 s each on 16 vCPUs (AMD EPYC 9755).", "r²SCAN+rVV10 spin–orbit single point in our DFT code (144 atoms): 17 s on one H200.", "r²SCAN+rVV10 spin–orbit single point with a search for a lower electronic state in our DFT code, 3 runs (143 atoms): 13 to 34 s each on one H100."]}